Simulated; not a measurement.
{"formula": "C4H6O7Sr", "space_group": "P2_1", "property": "infrared spectrum", "method": {"name": "r²SCAN+rVV10, from the harmonic vibrations at Γ and the Born charges, with the response to a field in r²SCAN", "program": "dft", "known_error": "In our tests of r²SCAN on 200 measured infrared and Raman lines of 41 crystals, half of the frequencies were within 1.6% and nine in ten within 7%, soft ones worst, but no intensity was compared with a measurement."}, "notes": ["By symmetry, the optical modes are 53A + 52B, seen in both Raman and infrared spectra.", "Only a few kinds of bond are examined in naming a mode's motion, so it may also stretch others.", "The lines are at their harmonic, transverse frequencies. Stability away from Γ wasn't calculated. Intensities are areas, averaged over directions and for a mole of the formula as it's written. A relative one has the largest as 100. Brackets give the direction of the field that is absorbed. Only the main shares of the kinetic energy are given.", "The remaining notes are on the crystal's structure and ground state.", "The gap in r²SCAN+rVV10 is typically 20 to 30% too narrow, by our tests."], "caution": "Some of these results are doubtful; see the notes after them.", "values": {"infrared_active_lines": 105, "strongest_line_cm-1": 3256, "its_intensity_km_per_mol": 1143, "total_intensity_km_per_mol": 12117, "highest_polar_longitudinal_frequency_cm-1": 3764, "lines": [{"frequency_cm-1": 53, "symmetry": "A (∥ b)", "relative_intensity": 0, "raman_active": true, "kinetic_energy": "O 68%, Sr 16%"}, {"frequency_cm-1": 62, "symmetry": "A (∥ b)", "relative_intensity": 0, "raman_active": true, "kinetic_energy": "O 46%, Sr 36%"}, {"frequency_cm-1": 72, "symmetry": "B (⊥ b)", "relative_intensity": 0, "raman_active": true, "kinetic_energy": "O 85%", "motion": "shifts H₂O groups"}, {"frequency_cm-1": 83, "symmetry": "A (∥ b)", "relative_intensity": 0, "raman_active": true, "kinetic_energy": "O 70%, Sr 18%"}, {"frequency_cm-1": 89, "symmetry": "B (⊥ b)", "relative_intensity": 0, "raman_active": true, "kinetic_energy": "O 85%"}, {"frequency_cm-1": 93, "symmetry": "A (∥ b)", "relative_intensity": 0, "raman_active": true, "kinetic_energy": "O 60%, Sr 26%"}, {"frequency_cm-1": 112, "symmetry": "B (⊥ b)", "relative_intensity": 0, "raman_active": true, "kinetic_energy": "Sr 46%, O 38%"}, {"frequency_cm-1": 118, "symmetry": "A (∥ b)", "relative_intensity": 2, "raman_active": true, "kinetic_energy": "O 75%"}, {"frequency_cm-1": 121, "symmetry": "B (⊥ b)", "relative_intensity": 2, "raman_active": true, "kinetic_energy": "O 73%"}, {"frequency_cm-1": 121, "symmetry": "A (∥ b)", "relative_intensity": 0, "raman_active": true, "kinetic_energy": "O 68%, C 15%"}, {"frequency_cm-1": 135, "symmetry": "B (⊥ b)", "relative_intensity": 0, "raman_active": true, "kinetic_energy": "O 78%", "motion": "turns C₄H₄O₆ groups"}, {"frequency_cm-1": 137, "symmetry": "A (∥ b)", "relative_intensity": 0, "raman_active": true, "kinetic_energy": "O 63%, Sr 25%"}, {"frequency_cm-1": 145, "symmetry": "B (⊥ b)", "relative_intensity": 0, "raman_active": true, "kinetic_energy": "O 65%, Sr 21%"}, {"frequency_cm-1": 153, "symmetry": "A (∥ b)", "relative_intensity": 0, "raman_active": true, "kinetic_energy": "O 66%, Sr 24%"}, {"frequency_cm-1": 158, "symmetry": "B (⊥ b)", "relative_intensity": 1, "raman_active": true, "kinetic_energy": "O 83%", "motion": "bends C₄H₄O₆ groups"}, {"frequency_cm-1": 172, "symmetry": "B (⊥ b)", "relative_intensity": 0, "raman_active": true, "kinetic_energy": "O 68%, Sr 17%"}, {"frequency_cm-1": 176, "symmetry": "A (∥ b)", "relative_intensity": 0, "raman_active": true, "kinetic_energy": "O 69%, Sr 16%"}, {"frequency_cm-1": 184, "symmetry": "A (∥ b)", "relative_intensity": 0, "raman_active": true, "kinetic_energy": "O 67%, Sr 21%"}, {"frequency_cm-1": 184, "symmetry": "B (⊥ b)", "relative_intensity": 2, "raman_active": true, "kinetic_energy": "O 59%, Sr 19%, C 15%"}, {"frequency_cm-1": 190, "symmetry": "A (∥ b)", "relative_intensity": 0, "raman_active": true, "kinetic_energy": "O 77%, C 15%"}, {"frequency_cm-1": 195, "symmetry": "B (⊥ b)", "relative_intensity": 6, "raman_active": true, "kinetic_energy": "O 61%, Sr 24%"}, {"frequency_cm-1": 201, "symmetry": "A (∥ b)", "relative_intensity": 0, "raman_active": true, "kinetic_energy": "O 70%, C 18%"}, {"frequency_cm-1": 208, "symmetry": "B (⊥ b)", "relative_intensity": 2, "raman_active": true, "kinetic_energy": "O 45%, C 26%, Sr 25%"}, {"frequency_cm-1": 212, "symmetry": "A (∥ b)", "relative_intensity": 0, "raman_active": true, "kinetic_energy": "O 65%, Sr 24%"}, {"frequency_cm-1": 212, "symmetry": "B (⊥ b)", "relative_intensity": 14, "raman_active": true, "kinetic_energy": "O 71%, Sr 23%"}, {"frequency_cm-1": 229, "symmetry": "B (⊥ b)", "relative_intensity": 0, "raman_active": true, "kinetic_energy": "O 82%"}, {"frequency_cm-1": 236, "symmetry": "B (⊥ b)", "relative_intensity": 3, "raman_active": true, "kinetic_energy": "O 82%", "motion": "bends C₄H₄O₆ groups"}, {"frequency_cm-1": 239, "symmetry": "A (∥ b)", "relative_intensity": 5, "raman_active": true, "kinetic_energy": "O 72%, Sr 15%"}, {"frequency_cm-1": 262, "symmetry": "A (∥ b)", "relative_intensity": 0, "raman_active": true, "kinetic_energy": "O 76%"}, {"frequency_cm-1": 275, "symmetry": "A (∥ b)", "relative_intensity": 3, "raman_active": true, "kinetic_energy": "O 84%", "motion": "bends C₄H₄O₆ groups"}, {"frequency_cm-1": 298, "symmetry": "B (⊥ b)", "relative_intensity": 4, "raman_active": true, "kinetic_energy": "O 77%, C 17%", "motion": "bends C₄H₄O₆ groups"}, {"frequency_cm-1": 320, "symmetry": "A (∥ b)", "relative_intensity": 3, "raman_active": true, "kinetic_energy": "O 86%", "motion": "bends C₄H₄O₆ groups"}, {"frequency_cm-1": 337, "symmetry": "B (⊥ b)", "relative_intensity": 8, "raman_active": true, "kinetic_energy": "H 63%, O 31%", "motion": "turns H₂O groups"}, {"frequency_cm-1": 344, "symmetry": "B (⊥ b)", "relative_intensity": 7, "raman_active": true, "kinetic_energy": "O 64%, H 28%", "motion": "bends C₄H₄O₆ groups"}, {"frequency_cm-1": 361, "symmetry": "B (⊥ b)", "relative_intensity": 0, "raman_active": true, "kinetic_energy": "O 86%", "motion": "bends C₄H₄O₆ groups"}, {"frequency_cm-1": 376, "symmetry": "A (∥ b)", "relative_intensity": 0, "raman_active": true, "kinetic_energy": "O 88%", "motion": "bends C₄H₄O₆ groups"}, {"frequency_cm-1": 380, "symmetry": "A (∥ b)", "relative_intensity": 0, "raman_active": true, "kinetic_energy": "H 70%, O 27%", "motion": "turns H₂O groups"}, {"frequency_cm-1": 393, "symmetry": "B (⊥ b)", "relative_intensity": 4, "raman_active": true, "kinetic_energy": "O 88%", "motion": "bends C₄H₄O₆ groups"}, {"frequency_cm-1": 411, "symmetry": "A (∥ b)", "relative_intensity": 0, "raman_active": true, "kinetic_energy": "O 71%, H 19%", "motion": "bends C₄H₄O₆ groups"}, {"frequency_cm-1": 503, "symmetry": "A (∥ b)", "relative_intensity": 0, "raman_active": true, "kinetic_energy": "H 72%, O 19%", "motion": "turns H₂O groups"}, {"frequency_cm-1": 514, "symmetry": "B (⊥ b)", "relative_intensity": 8, "raman_active": true, "kinetic_energy": "H 46%, O 39%"}, {"frequency_cm-1": 518, "symmetry": "A (∥ b)", "relative_intensity": 9, "raman_active": true, "kinetic_energy": "O 58%, H 24%, C 18%", "motion": "bends C₄H₄O₆ groups"}, {"frequency_cm-1": 529, "symmetry": "B (⊥ b)", "relative_intensity": 0, "raman_active": true, "kinetic_energy": "H 47%, O 43%"}, {"frequency_cm-1": 541, "symmetry": "B (⊥ b)", "relative_intensity": 2, "raman_active": true, "kinetic_energy": "O 70%, C 23%", "motion": "bends C₄H₄O₆ groups"}, {"frequency_cm-1": 546, "symmetry": "A (∥ b)", "relative_intensity": 0, "raman_active": true, "kinetic_energy": "O 74%, C 22%", "motion": "bends C₄H₄O₆ groups"}, {"frequency_cm-1": 594, "symmetry": "B (⊥ b)", "relative_intensity": 5, "raman_active": true, "kinetic_energy": "C 54%, O 38%", "motion": "bends C₄H₄O₆ groups"}, {"frequency_cm-1": 601, "symmetry": "A (∥ b)", "relative_intensity": 2, "raman_active": true, "kinetic_energy": "C 58%, O 35%", "motion": "bends C₄H₄O₆ groups"}, {"frequency_cm-1": 611, "symmetry": "A (∥ b)", "relative_intensity": 2, "raman_active": true, "kinetic_energy": "C 60%, O 30%", "motion": "bends C₄H₄O₆ groups"}, {"frequency_cm-1": 615, "symmetry": "B (⊥ b)", "relative_intensity": 2, "raman_active": true, "kinetic_energy": "C 60%, O 30%", "motion": "bends C₄H₄O₆ groups"}, {"frequency_cm-1": 697, "symmetry": "A (∥ b)", "relative_intensity": 0, "raman_active": true, "kinetic_energy": "O 43%, C 33%, H 24%", "motion": "bends C₄H₄O₆ groups"}, {"frequency_cm-1": 701, "symmetry": "B (⊥ b)", "relative_intensity": 25, "raman_active": true, "kinetic_energy": "O 43%, C 38%, H 19%", "motion": "bends C₄H₄O₆ groups"}, {"frequency_cm-1": 751, "symmetry": "A (∥ b)", "relative_intensity": 8, "raman_active": true, "kinetic_energy": "H 95%", "motion": "bends C₄H₄O₆ groups"}, {"frequency_cm-1": 758, "symmetry": "B (⊥ b)", "relative_intensity": 12, "raman_active": true, "kinetic_energy": "H 84%", "motion": "bends C₄H₄O₆ groups"}, {"frequency_cm-1": 761, "symmetry": "A (∥ b)", "relative_intensity": 0, "raman_active": true, "kinetic_energy": "H 70%, C 17%", "motion": "turns H₂O groups"}, {"frequency_cm-1": 777, "symmetry": "B (⊥ b)", "relative_intensity": 1, "raman_active": true, "kinetic_energy": "H 80%"}, {"frequency_cm-1": 833, "symmetry": "B (⊥ b)", "relative_intensity": 4, "raman_active": true, "kinetic_energy": "O 46%, C 41%", "motion": "bends C₄H₄O₆ groups"}, {"frequency_cm-1": 838, "symmetry": "A (∥ b)", "relative_intensity": 0, "raman_active": true, "kinetic_energy": "O 49%, C 40%", "motion": "bends C₄H₄O₆ groups"}, {"frequency_cm-1": 843, "symmetry": "A (∥ b)", "relative_intensity": 0, "raman_active": true, "kinetic_energy": "C 60%, O 26%", "motion": "bends C₄H₄O₆ groups"}, {"frequency_cm-1": 860, "symmetry": "B (⊥ b)", "relative_intensity": 1, "raman_active": true, "kinetic_energy": "C 60%, O 27%", "motion": "bends C₄H₄O₆ groups"}, {"frequency_cm-1": 895, "symmetry": "B (⊥ b)", "relative_intensity": 0, "raman_active": true, "kinetic_energy": "C 55%, H 24%, O 20%"}, {"frequency_cm-1": 897, "symmetry": "A (∥ b)", "relative_intensity": 0, "raman_active": true, "kinetic_energy": "C 53%, H 26%, O 21%"}, {"frequency_cm-1": 935, "symmetry": "A (∥ b)", "relative_intensity": 1, "raman_active": true, "kinetic_energy": "O 44%, C 39%, H 17%", "motion": "stretches C–C"}, {"frequency_cm-1": 937, "symmetry": "B (⊥ b)", "relative_intensity": 0, "raman_active": true, "kinetic_energy": "O 43%, C 40%, H 17%", "motion": "stretches C–C"}, {"frequency_cm-1": 1000, "symmetry": "B (⊥ b)", "relative_intensity": 15, "raman_active": true, "kinetic_energy": "H 80%", "motion": "bends C₄H₄O₆ groups"}, {"frequency_cm-1": 1008, "symmetry": "A (∥ b)", "relative_intensity": 0, "raman_active": true, "kinetic_energy": "H 62%, C 20%, O 18%", "motion": "bends C₄H₄O₆ groups"}, {"frequency_cm-1": 1016, "symmetry": "B (⊥ b)", "relative_intensity": 0, "raman_active": true, "kinetic_energy": "C 49%, H 27%, O 24%"}, {"frequency_cm-1": 1016, "symmetry": "A (∥ b)", "relative_intensity": 0, "raman_active": true, "kinetic_energy": "H 44%, C 40%, O 17%"}, {"frequency_cm-1": 1068, "symmetry": "A (∥ b)", "relative_intensity": 5, "raman_active": true, "kinetic_energy": "C 59%, O 30%", "motion": "stretches C–O"}, {"frequency_cm-1": 1078, "symmetry": "B (⊥ b)", "relative_intensity": 11, "raman_active": true, "kinetic_energy": "C 54%, O 32%", "motion": "stretches C–O"}, {"frequency_cm-1": 1133, "symmetry": "B (⊥ b)", "relative_intensity": 12, "raman_active": true, "kinetic_energy": "C 67%, O 24%", "motion": "stretches C–O"}, {"frequency_cm-1": 1135, "symmetry": "A (∥ b)", "relative_intensity": 12, "raman_active": true, "kinetic_energy": "C 65%, O 25%", "motion": "stretches C–O"}, {"frequency_cm-1": 1244, "symmetry": "A (∥ b)", "relative_intensity": 0, "raman_active": true, "kinetic_energy": "H 70%, C 27%", "motion": "bends C₄H₄O₆ groups"}, {"frequency_cm-1": 1248, "symmetry": "B (⊥ b)", "relative_intensity": 1, "raman_active": true, "kinetic_energy": "H 71%, C 27%", "motion": "bends C₄H₄O₆ groups"}, {"frequency_cm-1": 1255, "symmetry": "B (⊥ b)", "relative_intensity": 1, "raman_active": true, "kinetic_energy": "H 77%, C 22%", "motion": "bends C₄H₄O₆ groups"}, {"frequency_cm-1": 1279, "symmetry": "A (∥ b)", "relative_intensity": 1, "raman_active": true, "kinetic_energy": "H 70%, C 28%", "motion": "bends C₄H₄O₆ groups"}, {"frequency_cm-1": 1313, "symmetry": "B (⊥ b)", "relative_intensity": 4, "raman_active": true, "kinetic_energy": "H 78%, C 18%", "motion": "bends C₄H₄O₆ groups"}, {"frequency_cm-1": 1316, "symmetry": "A (∥ b)", "relative_intensity": 0, "raman_active": true, "kinetic_energy": "H 86%", "motion": "bends C₄H₄O₆ groups"}, {"frequency_cm-1": 1317, "symmetry": "A (∥ b)", "relative_intensity": 8, "raman_active": true, "kinetic_energy": "H 75%, C 21%", "motion": "bends C₄H₄O₆ groups"}, {"frequency_cm-1": 1344, "symmetry": "B (⊥ b)", "relative_intensity": 20, "raman_active": true, "kinetic_energy": "H 73%, C 21%", "motion": "bends C₄H₄O₆ groups"}, {"frequency_cm-1": 1422, "symmetry": "A (∥ b)", "relative_intensity": 0, "raman_active": true, "kinetic_energy": "C 57%, O 37%", "motion": "stretches C–O symmetrically"}, {"frequency_cm-1": 1428, "symmetry": "B (⊥ b)", "relative_intensity": 52, "raman_active": true, "kinetic_energy": "C 52%, O 32%, H 16%", "motion": "stretches C–O symmetrically"}, {"frequency_cm-1": 1450, "symmetry": "B (⊥ b)", "relative_intensity": 8, "raman_active": true, "kinetic_energy": "C 50%, O 32%, H 17%", "motion": "stretches C–O symmetrically"}, {"frequency_cm-1": 1458, "symmetry": "A (∥ b)", "relative_intensity": 1, "raman_active": true, "kinetic_energy": "C 53%, O 32%, H 15%", "motion": "stretches C–O symmetrically"}, {"frequency_cm-1": 1461, "symmetry": "A (∥ b)", "relative_intensity": 0, "raman_active": true, "kinetic_energy": "H 67%, C 22%", "motion": "bends C₄H₄O₆ groups"}, {"frequency_cm-1": 1470, "symmetry": "B (⊥ b)", "relative_intensity": 9, "raman_active": true, "kinetic_energy": "H 56%, C 32%", "motion": "bends C₄H₄O₆ groups"}, {"frequency_cm-1": 1512, "symmetry": "A (∥ b)", "relative_intensity": 0, "raman_active": true, "kinetic_energy": "H 81%", "motion": "bends C₄H₄O₆ groups"}, {"frequency_cm-1": 1513, "symmetry": "B (⊥ b)", "relative_intensity": 10, "raman_active": true, "kinetic_energy": "H 84%", "motion": "bends C₄H₄O₆ groups"}, {"frequency_cm-1": 1584, "symmetry": "A (∥ b)", "relative_intensity": 100, "raman_active": true, "kinetic_energy": "C 71%, O 27%", "motion": "stretches C–O antisymmetrically"}, {"frequency_cm-1": 1600, "symmetry": "B (⊥ b)", "relative_intensity": 96, "raman_active": true, "kinetic_energy": "C 65%, O 26%", "motion": "stretches C–O antisymmetrically"}, {"frequency_cm-1": 1605, "symmetry": "B (⊥ b)", "relative_intensity": 11, "raman_active": true, "kinetic_energy": "C 70%, O 27%", "motion": "stretches C–O antisymmetrically"}, {"frequency_cm-1": 1606, "symmetry": "A (∥ b)", "relative_intensity": 0, "raman_active": true, "kinetic_energy": "C 51%, H 27%, O 22%", "motion": "stretches C–O antisymmetrically"}, {"frequency_cm-1": 1623, "symmetry": "A (∥ b)", "relative_intensity": 8, "raman_active": true, "kinetic_energy": "H 69%, C 19%", "motion": "bends H₂O groups"}, {"frequency_cm-1": 1642, "symmetry": "B (⊥ b)", "relative_intensity": 0, "raman_active": true, "kinetic_energy": "H 86%", "motion": "bends H₂O groups"}, {"frequency_cm-1": 3010, "symmetry": "A (∥ b)", "relative_intensity": 53, "raman_active": true, "kinetic_energy": "H 93%", "motion": "stretches O–H"}, {"frequency_cm-1": 3024, "symmetry": "B (⊥ b)", "relative_intensity": 98, "raman_active": true, "kinetic_energy": "H 93%"}, {"frequency_cm-1": 3029, "symmetry": "A (∥ b)", "relative_intensity": 0, "raman_active": true, "kinetic_energy": "H 92%", "motion": "stretches C–H"}, {"frequency_cm-1": 3031, "symmetry": "B (⊥ b)", "relative_intensity": 78, "raman_active": true, "kinetic_energy": "H 92%", "motion": "stretches C–H"}, {"frequency_cm-1": 3036, "symmetry": "B (⊥ b)", "relative_intensity": 4, "raman_active": true, "kinetic_energy": "H 92%", "motion": "stretches C–H"}, {"frequency_cm-1": 3043, "symmetry": "A (∥ b)", "relative_intensity": 9, "raman_active": true, "kinetic_energy": "H 93%", "motion": "stretches C–H"}, {"frequency_cm-1": 3256, "symmetry": "A (∥ b)", "relative_intensity": 100, "raman_active": true, "kinetic_energy": "H 94%", "motion": "stretches O–H"}, {"frequency_cm-1": 3282, "symmetry": "B (⊥ b)", "relative_intensity": 64, "raman_active": true, "kinetic_energy": "H 94%", "motion": "stretches O–H"}, {"frequency_cm-1": 3428, "symmetry": "A (∥ b)", "relative_intensity": 0, "raman_active": true, "kinetic_energy": "H 94%", "motion": "stretches O–H"}, {"frequency_cm-1": 3436, "symmetry": "B (⊥ b)", "relative_intensity": 78, "raman_active": true, "kinetic_energy": "H 95%", "motion": "stretches O–H"}, {"frequency_cm-1": 3758, "symmetry": "A (∥ b)", "relative_intensity": 15, "raman_active": true, "kinetic_energy": "H 94%", "motion": "stretches O–H"}, {"frequency_cm-1": 3762, "symmetry": "B (⊥ b)", "relative_intensity": 13, "raman_active": true, "kinetic_energy": "H 94%", "motion": "stretches O–H"}]}, "structure": {"cell": {"a": 6.537, "b": 7.041, "c": 7.748, "beta": 98.17}, "sites": [["Sr", "2a", 0.1062, -0.0011, 0.105], ["H", "2a", 0.0925, 0.1452, 0.4608], ["H", "2a", 0.2144, 0.7451, 0.5362], ["H", "2a", 0.3578, 0.1602, 0.8221], ["H", "2a", 0.3786, 0.2106, 0.4096], ["H", "2a", 0.438, 0.5292, 0.4045], ["H", "2a", 0.5049, 0.0348, 0.9515], ["C", "2a", 0.1465, 0.4929, 0.2514], ["C", "2a", 0.2066, 0.5937, 0.5674], ["C", "2a", 0.2865, 0.4753, 0.4263], ["C", "2a", 0.3512, 0.5556, 0.7373], ["O", "2a", 0.0011, 0.5399, 0.5819], ["O", "2a", 0.0781, 0.344, 0.1744], ["O", "2a", 0.1106, 0.6571, 0.1895], ["O", "2a", 0.2788, 0.4987, 0.8693], ["O", "2a", 0.3043, 0.2867, 0.49], ["O", "2a", 0.3698, 0.0371, 0.8778], ["O", "2a", 0.4583, 0.0803, 0.2676]], "relaxed_in": "r²SCAN+rVV10", "starting_structure": "a measured one from the Crystallography Open Database"}, "ground_state": {"method": "r²SCAN+rVV10", "program": "dft", "energy_above_hull_meV_per_atom": 120, "magnetic_order": "none"}, "notes_on_the_results": {"notes": ["The second strongest line, at 1584 cm⁻¹, is 100% as strong as the strongest, so a small error could make them change places.", "The Born charges, as means over directions and each element's atoms, are 2.58 for Sr, 0.41 for H, 1.04 for C and −1.31 for O. A line's dipole needn't follow from the mean Born charges, since their principal values run from −0.07 to 1.69 for H, from −0.13 to 2.92 for C and from −2.72 to −0.58 for O.", "A proton lies in a short hydrogen bond, which harmonic vibrations describe poorly.", "The remaining notes are on the crystal's structure and ground state.", "Learned potentials relaxed some other structures of this formula and put them higher, and DFT didn't calculate them, so one may still be lower."]}, "run_times": {"this_property": ["r²SCAN+rVV10 finite-difference Γ-point phonons with their ground state (36 atoms, 36 k-points): 6.4 min on 16 vCPUs (AMD EPYC).", "r²SCAN DFPT permittivity and Born charges with their ground state (36 atoms, 36 k-points, further k-points of its own for the field's response): 44 s on 4 vCPUs (Intel Xeon Platinum 8488C).", "Together these used 1.8 vCPU-hours."]}}